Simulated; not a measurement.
{"material": "amorphous Ta₅₀La₃₅Hf₁₅ oxide", "family": "amorphous high-κ oxides", "design": {"base": "Ta", "second": "Hf", "second_percent": 15, "third": "La", "third_percent": 35, "fourth": null, "fourth_percent": 0, "nitrogen": 0}, "nominal_atomic_percent": {"Hf": 4.88, "La": 11.38, "O": 67.48, "Ta": 16.26}, "method": "One cell of this glass, which learned potentials quenched from the melt and DFT then relaxed. One cell's values scatter about the glass's. Springs kept the hot anions from pairing. So fast a quench leaves more disorder than a real glass has, and the composition may really crystallise or unmix. VASP then calculated the cells in r²SCAN+rVV10 at one k-point, without spin. A cell counts as relaxed if no force is over 0.15 eV/Å. A learned potential proposes how the ions follow a strain or a field, and directions in which it slides are pinned. That can leave one cell's modulus a fifth too high. The moduli are Voigt's averages, an upper bound. Neighbours are counted within 1.32 times the cation's usual distance to its three nearest anions, and their means are over the cations. The mean bond length averages each kind of bond's median. The formation energy is from the elements' crystals and molecules, whose runs had their own cutoff and k-meshes, with no correction. The electrons' responses are plain r²SCAN's. The spectrum is of independent electrons on a finer mesh, with the empty bands raised by HSE06's shift. Tauc's line is fitted where α is 30,000 to 200,000 per cm, and no gap is given where it ends well below the cells' lowest transitions. The index is at 633 nm, from ε∞ in a finite field, with that spectrum's dispersion.", "check_against_measurements": {"summary": "Against measurements on dense films and bulk glasses of oxides and oxynitrides, this method's mean error, and its root-mean-square error in a change, were: density 1% low and 5% (45 cases); Young's modulus 18% low and 21% (29 cases); index 1% high and 3% (34 cases); dielectric constant κ 3% low and 37% (76 cases); Tauc gap 13% low and 23% (31 cases, and 1 with no value). Over amorphous materials of all sorts, they were 1% high and 2% for 50 bond lengths, and 1% high and 13% for 53 coordination numbers. No formation energy or thermal conductivity was compared.", "properties": {"density": {"bar": "met", "least_change_taken_as_resolved": "12%"}, "Young's modulus": {"bar": "missed, with an error in a change of 21% (23% among films), against a bar of 11% and 64% for predicting no change", "least_change_taken_as_resolved": "26%"}, "refractive index": {"bar": "missed, with an error in a change of 4.1% among films, against a bar of 3.5% and 19% for predicting no change", "least_change_taken_as_resolved": "7%"}, "dielectric constant κ": {"bar": "missed, with an error in a change of 37% (45% among films), against a bar of 15% and 90% for predicting no change", "least_change_taken_as_resolved": "57%"}, "Tauc gap": {"bar": "missed, with an error in a change of 23%, against a bar of 9% and 39% for predicting no change", "least_change_taken_as_resolved": "26%"}, "mean bond length": {"bar": "missed, with an error in a change of 2.7% among films, against a bar of 2% and 22% for predicting no change", "least_change_taken_as_resolved": "4%"}, "mean coordination number": {"bar": "missed, with an error in a change of 13% (15% among films), against a bar of 10% and 69% for predicting no change", "least_change_taken_as_resolved": "17%"}}}, "known_limit": "In the comparison with measurements, five of nine films with much La or Zr had a calculated κ of 1.6 to 1.8 times the measured one, though two of LaLuO₃ had a third too little. So a rise in κ that comes from adding either may not be real.", "atoms_in_the_cell": {"Hf": 5, "La": 11, "O": 69, "Ta": 17}, "density_g_per_cm3": 7.613, "youngs_modulus_gpa": 100.545, "mean_coordination": 6.515, "mean_bond_length_angstrom": 2.224, "formation_energy_ev_per_atom": -3.402, "bulk_modulus_gpa": 84.453, "shear_modulus_gpa": 38.624, "failures": [], "structure_from_the_learned_potential": {"cubic_cell_side_angstrom": 11.353, "positions_angstrom": {"Hf": [[6.307, 3.386, 2.343], [1.374, 10.112, 1.359], [0.86, 6.509, 5.806], [1.985, 0.674, 10.02], [3.656, 8.813, 7.225]], "La": [[4.784, 6.212, 0.527], [7.014, 6.685, 5.932], [6.389, 2.691, 6.059], [7.99, 10.305, 8.084], [3.389, 8.122, 3.713], [10.375, 8.784, 3.669], [5.074, 10.041, 0.935], [6.788, 3.376, 10.116], [0.925, 4.674, 9.755], [2.373, 0.366, 4.413], [0.988, 5.951, 1.748]], "O": [[5.596, 0.248, 10.419], [2.835, 10.407, 11.001], [8.838, 2.306, 5.793], [5.316, 3.64, 4.125], [2.046, 10.258, 6.578], [10.93, 10.555, 5.373], [1.972, 2.1, 6.17], [5.011, 5.091, 9.718], [2.47, 8.642, 8.795], [6.56, 10.858, 2.889], [2.717, 4.657, 8.111], [9.758, 0.291, 7.169], [11.089, 1.743, 4.621], [6.979, 5.392, 2.835], [2.988, 8.662, 1.482], [9.663, 1.281, 1.355], [1.999, 0.703, 2.049], [0.915, 8.54, 0.062], [6.299, 4.792, 7.39], [0.78, 7.086, 3.843], [8.027, 4.612, 5.504], [2.379, 2.858, 3.609], [10.719, 2.739, 10.231], [3.178, 1.711, 11.195], [1.931, 3.937, 0.83], [10.976, 3.052, 7.514], [10.809, 9.218, 8.1], [0.308, 6.411, 7.905], [4.716, 6.215, 5.041], [7.284, 7.112, 0.431], [9.364, 7.047, 1.813], [5.16, 10.055, 8.029], [7.581, 11.045, 5.55], [6.776, 0.923, 7.928], [3.396, 5.641, 2.783], [10.493, 7.617, 5.935], [8.013, 7.917, 4.033], [1.367, 9.767, 3.351], [9.313, 0.257, 9.78], [9.097, 5.653, 7.669], [2.482, 7.666, 6.007], [4.182, 10.411, 3.493], [7.437, 2.066, 3.526], [10.643, 9.903, 1.511], [4.831, 2.511, 8.358], [9.407, 7.638, 9.724], [5.968, 4.309, 0.631], [0.44, 0.101, 11.196], [4.115, 3.838, 6.346], [10.895, 5.799, 11.311], [3.188, 0.649, 8.318], [1.862, 2.614, 9.177], [0.055, 4.13, 2.986], [5.131, 9.068, 5.524], [5.669, 7.948, 2.338], [8.404, 4.933, 10.603], [4.895, 0.725, 5.461], [10.884, 4.698, 5.586], [4.539, 2.447, 2.043], [9.204, 11.227, 3.502], [8.246, 8.185, 7.273], [4.584, 8.306, 10.82], [0.461, 0.533, 8.513], [1.973, 4.87, 5.158], [7.097, 1.984, 0.98], [4.734, 7.128, 7.655], [8.087, 10.657, 0.765], [8.575, 2.966, 8.3], [2.525, 6.415, 10.916]], "Ta": [[0.684, 3.399, 4.482], [2.774, 2.407, 1.526], [4.59, 5.287, 7.952], [9.895, 11.188, 0.276], [2.622, 8.312, 10.645], [7.413, 7.12, 2.413], [5.118, 0.479, 8.694], [0.279, 10.559, 7.171], [10.131, 1.894, 8.775], [3.822, 4.743, 4.433], [9.105, 6.494, 11.208], [9.979, 7.371, 7.842], [7.9, 0.748, 2.195], [5.772, 10.651, 4.684], [9.402, 4.055, 6.669], [2.953, 2.687, 7.629], [9.475, 0.641, 5.198]]}}, "structure_relaxed_by_dft": {"cubic_cell_side_angstrom": 11.292, "positions_angstrom": {"Hf": [[6.352, 3.455, 2.322], [1.409, 10.087, 1.365], [0.846, 6.433, 5.756], [2.021, 0.688, 10.022], [3.644, 8.696, 7.195]], "La": [[4.761, 6.014, 0.6], [6.924, 6.668, 5.917], [6.369, 2.577, 6.009], [7.956, 10.203, 8.269], [3.366, 8.0, 3.711], [10.332, 8.768, 3.647], [5.094, 9.878, 0.959], [6.815, 3.44, 9.972], [0.811, 4.627, 9.628], [2.374, 0.34, 4.382], [0.852, 5.948, 1.688]], "O": [[5.672, 11.284, 10.328], [2.834, 10.305, 10.892], [8.832, 2.295, 5.782], [5.218, 3.404, 4.046], [2.087, 10.157, 6.546], [10.868, 10.493, 5.366], [1.926, 2.034, 6.141], [4.919, 4.962, 9.74], [2.495, 8.465, 8.769], [6.513, 10.785, 2.937], [2.682, 4.608, 8.041], [9.713, 0.274, 7.181], [11.024, 1.7, 4.574], [6.922, 5.401, 3.012], [2.972, 8.617, 1.475], [9.511, 1.395, 1.361], [2.206, 0.697, 2.023], [0.894, 8.477, 0.118], [6.285, 4.644, 7.45], [0.772, 7.029, 3.806], [7.907, 4.559, 5.476], [2.401, 2.86, 3.542], [10.581, 2.716, 10.225], [3.323, 1.695, 11.146], [1.627, 3.776, 0.714], [10.956, 3.164, 7.562], [10.891, 9.154, 8.095], [0.252, 6.343, 7.825], [4.709, 6.038, 5.007], [7.242, 7.213, 0.449], [9.329, 7.015, 1.803], [5.141, 9.956, 7.928], [7.515, 11.061, 5.522], [6.769, 0.889, 7.921], [3.274, 5.647, 2.798], [10.472, 7.638, 5.874], [7.953, 7.955, 4.024], [1.365, 9.729, 3.35], [9.288, 0.278, 9.772], [8.959, 5.737, 7.535], [2.48, 7.544, 5.981], [4.168, 10.291, 3.524], [7.489, 2.142, 3.493], [10.622, 9.927, 1.539], [4.8, 2.451, 8.333], [9.238, 7.86, 9.593], [6.522, 4.485, 0.629], [0.483, 0.204, 11.225], [4.099, 3.747, 6.309], [10.779, 5.894, 11.127], [3.165, 0.608, 8.29], [1.88, 2.596, 9.189], [0.009, 4.083, 2.934], [5.159, 8.867, 5.501], [5.615, 7.849, 2.356], [8.369, 5.168, 10.184], [4.821, 0.633, 5.524], [10.779, 4.643, 5.509], [4.394, 3.398, 1.67], [9.135, 11.138, 3.484], [8.235, 8.278, 7.12], [4.56, 8.109, 10.814], [0.48, 0.554, 8.515], [1.953, 4.781, 5.158], [6.749, 1.852, 1.037], [4.763, 7.013, 7.617], [8.083, 10.578, 0.801], [8.535, 2.967, 8.225], [2.464, 6.296, 10.939]], "Ta": [[0.648, 3.359, 4.432], [2.759, 2.527, 1.443], [4.564, 5.177, 7.932], [9.863, 11.216, 0.326], [2.61, 8.19, 10.635], [7.404, 7.085, 2.436], [5.102, 0.417, 8.659], [0.325, 10.526, 7.145], [10.115, 1.884, 8.708], [3.764, 4.599, 4.359], [9.004, 6.63, 11.031], [9.919, 7.409, 7.739], [7.801, 0.749, 2.201], [5.728, 10.513, 4.721], [9.296, 4.071, 6.638], [2.931, 2.623, 7.595], [9.392, 0.598, 5.196]]}}, "run_times": ["melt and quench on the learned potential PET-MAD-S 1.6 (with VASP's single points, to correct its pressure), 6 runs (101 to 102 atoms): 10,010 to 10,894 s each on 4 vCPUs (AMD EPYC).", "r²SCAN+rVV10 relaxation in VASP, 6 runs (101 to 102 atoms): 692 to 9,646 s each on 16 vCPUs (AMD EPYC, Intel Xeon).", "r²SCAN response to a field in VASP, 4 runs (101 to 102 atoms): 1,880 to 5,270 s each on 16 vCPUs (AMD EPYC, Intel Xeon).", "r²SCAN+rVV10 force constants in VASP, 4 runs (101 to 102 atoms): 794 to 1,338 s each on 16 vCPUs (AMD EPYC, Intel Xeon).", "r²SCAN+rVV10 elastic constants in VASP, 6 runs (101 to 102 atoms): 1,462 to 4,185 s each on 16 vCPUs (AMD EPYC, Intel Xeon).", "HSE06 levels in VASP, 4 runs (101 to 102 atoms): 351 to 576 s each on 16 vCPUs (AMD EPYC, Intel Xeon).", "r²SCAN optical spectrum in VASP, 4 runs (101 to 102 atoms): 759 to 1,598 s each on 16 vCPUs (AMD EPYC, Intel Xeon).", "r²SCAN response to a field in VASP (again, by damped steps, as the Born charges had missed their sum rule) (101 atoms): 4,206 s on 16 vCPUs (AMD EPYC)."]}